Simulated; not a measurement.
{"formula": "NH4AsO2", "space_group": "P2_1/c", "property": "surface energy and band edges", "of": {"face": "(1 0 0)", "termination": "H, with NH2O at 0.76 Å beneath it as cut"}, "method": {"name": "r²SCAN+rVV10 on a slab, with HSE06 for the band edges that are marked so", "program": "dft", "known_error": "In our tests on ten faces, ionisation energies were on average 0.4 eV off in HSE06 and 0.8 in r²SCAN, and up to 1.1 and 1.7 too low (MgO), and seven faces' affinities 0.3 and 0.4 eV off on average, and up to 0.9 and 1.2; the surface energy is untested."}, "notes": ["Layers, chains or molecules can stay where the learned potential left them, with forces under the limit, so the outer atoms' moves are unsure.", "The cut breaks only hydrogen bonds, 6.9 H···O (1.82 Å) per nm², for the two new faces together.", "The slab is bare and stoichiometric. A learned potential (PET-OMat) chose its cut and starting positions, from which r²SCAN+rVV10 relaxed it, with its middle held. A reconstruction may have been missed.", "The remaining notes are on the crystal's structure and ground state.", "The gap in r²SCAN+rVV10 is typically 20 to 30% too narrow, by our tests."], "values": {"surface_energy_J_per_m2": 0.24, "ionisation_energy_eV": 5.28, "electron_affinity_eV": 1.23, "ionisation_energy_hse06_eV": 5.73, "electron_affinity_hse06_eV": 0.84, "gap_at_face_eV": 4.05, "tensile_surface_stress_averaged_over_directions_N_per_m": 0.1, "outer_atoms_move_out_from_slab_middle_A": {"H": -0.19}}, "structure": {"cell": {"a": 5.129, "b": 4.746, "c": 12.138, "beta": 87.51}, "sites": [["N", "4e", 0.2475, 0.2456, 0.4955], ["H", "4e", 0.0922, 0.251, 0.9433], ["H", "4e", 0.2395, 0.063, 0.5438], ["H", "4e", 0.2382, 0.0772, 0.0471], ["H", "4e", 0.422, 0.2502, 0.9493], ["As", "4e", 0.2835, 0.7236, 0.2491], ["O", "4e", 0.2346, 0.7428, 0.6099], ["O", "4e", 0.3823, 0.144, 0.7497]], "relaxed_in": "r²SCAN+rVV10", "starting_structure": "a measured one from the Crystallography Open Database", "slab": {"atoms": 128, "thickness_A": 20.5, "surface_cell": {"a": 4.75, "b": 12.14, "gamma": 90.0}}}, "ground_state": {"method": "r²SCAN+rVV10", "program": "dft", "energy_above_hull_meV_per_atom": 0, "magnetic_order": "none"}, "notes_on_the_results": {"notes": ["The remaining notes are on the crystal's structure and ground state.", "Its volume ends 6% smaller than in the measured structure from which it began. The calculation leaves out thermal and zero-point expansion."]}, "run_times": {"this_property": ["The learned potential PET-OMat, first guess at the structure, which DFT may not use (32 atoms): 14 s on 4 vCPUs (Intel Xeon).", "The learned potential PET-OMat, screening and relaxations of candidate slabs, 4 runs: from 4.3 min (at most 128 atoms, 1 face) to 17 min (at most 128 atoms, 13 faces) on 16 vCPUs, summing to 34 min.", "r²SCAN+rVV10 relaxation in a fixed cell, 6 runs (cell with vacuum): from 23 s (96 atoms, 8 k-points, 7 steps) to 66 s (96 atoms, 8 k-points, 8 steps) on 16 vCPUs, summing to 4.1 min.", "r²SCAN+rVV10 single point, 12 runs: from 6 s (32 atoms, 50 k-points) to 56 s (160 atoms, 10 k-points, cell with vacuum) on 16 vCPUs, summing to 4.6 min.", "r²SCAN+rVV10 single point with band energies, 3 runs (10 k-points, cell with vacuum): from 51 s (160 atoms, bands at 18 k-points) to 77 s (160 atoms, bands at 22 k-points) on 16 vCPUs, summing to 3.1 min.", "r²SCAN+rVV10 single point with band energies, 2 runs (32 atoms, bands at 1 k-point): 6 s (18 k-points) and 8 s (24 k-points) on 4 vCPUs (AMD EPYC).", "HSE06 single point with band energies (32 atoms, 18 k-points, bands at 4 k-points): 15 s on 16 vCPUs (AMD EPYC).", "HSE06 single point, 3 runs (96 atoms, 3 k-points, cell with vacuum): 70 s to 1.8 min each on 16 vCPUs (Intel Xeon), summing to 4.8 min.", "Together these used 14 vCPU-hours.", "These runs were for 3 cuts of its faces together."]}}